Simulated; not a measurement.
{"formula": "Ta2VSe2S4", "space_group": "Cm", "property": "orbital make-up of the electronic states", "method": {"name": "r²SCAN+rVV10, with Löwdin's projections of the states", "program": "our DFT code", "known_error": "In our tests on 61 crystals, our DFT code and VASP agreed within 0.05 eV on a centre and 1 point on a share nine times in ten, but another choice of orbitals often changes a share by 10 to 60% of itself, and typically moves a centre by 0.1 eV, or by 0.3 for an early metal's d and 0.7 for a metal's p."}, "notes": ["Our DFT code projects the states on free atoms' orbitals, made orthogonal by Löwdin's method, and our own script averages over energy, so counts and shares are approximate.", "A shell's centre is the mean energy of the middle 80% of its filled states, over all its element's atoms, and its marks are the means around their 10% and 90% points. Its count includes its share of the bonds, so a formally empty shell has one too.", "Energies are from the valence-band top, and states are counted down to −17 eV. A shell may have gaps between its marks, so its centre is a mean and needn't be a level. Weight in a distant band can pull a mark far out, and the centre too.", "The shares of the highest filled and the lowest empty state are means over any states that are degenerate with them. Those within 0.3 eV can differ, since a flatter band nearby can outweigh that state.", "The rest of the states lies in shells that aren't named, such as most elements' outer s, or in no orbital, as between the atoms. Most metals' empty p shells aren't projected on, so their neighbours' counts and shares take in part of that weight.", "These states are calculated without spin–orbit coupling, which would split Se 4p and Ta 5d.", "The remaining notes are on the crystal's structure and ground state.", "Without a U, the gap in r²SCAN+rVV10 of a compound with moments on an open d shell can be several times too narrow.", "r²SCAN+rVV10 can choose the wrong magnetic order, or give one to a crystal that really has none."], "caution": "The crystal's structure or ground state is in some doubt; see the notes after the results.", "values": {"filled_shells": {"Ta 5d": {"electrons_per_atom": 3.8, "centre_eV": null, "lower_mark_eV": null, "upper_mark_eV": -0.5}, "V 3d": {"electrons_per_atom": 3.8, "centre_eV": -1.69, "lower_mark_eV": -5.3, "upper_mark_eV": -0.2}, "Se 4p": {"electrons_per_atom": 4.3, "centre_eV": -2.55, "lower_mark_eV": -5.0, "upper_mark_eV": -0.8}, "S 3p": {"electrons_per_atom": 4.4, "centre_eV": -3.03, "lower_mark_eV": -5.1, "upper_mark_eV": -1.0}}, "shares_within_0.3_eV_of_the_valence_band_top_percent": {"V 3d": 35, "Ta 5d": 32, "S 3p": 18, "Se 4p": 9, "the rest": 5}, "shares_within_0.3_eV_of_the_conduction_band_bottom_percent": {"Ta 5d": 55, "V 3d": 22, "S 3p": 12, "Se 4p": 5, "the rest": 6}, "shares_of_the_highest_filled_state_percent": {"V 3d": 39, "Ta 5d": 32, "S 3p": 16, "Se 4p": 8, "the rest": 5}, "shares_of_the_lowest_empty_state_percent": {"Ta 5d": 56, "V 3d": 19, "S 3p": 13, "Se 4p": 6, "the rest": 7}}, "structure": {"cell": {"a": 5.779, "b": 10.02, "c": 6.564, "beta": 107.03}, "sites": [["Ta", "4b", 0, 0.1649, 0], ["V", "2a", 0.4948, 0, 0.0025], ["Se", "4b", 0.2522, 0.3353, 0.2703], ["S", "2a", 0.0881, 0, 0.7565], ["S", "2a", 0.2492, 0, 0.2441], ["S", "4b", 0.0836, 0.3358, 0.7646]], "relaxed_in": "r²SCAN+rVV10", "starting_structure": "a calculated one, made by putting other elements into a structure from the Materials Project or the Crystallography Open Database and relaxing it with the learned potential PET-OMat"}, "ground_state": {"method": "r²SCAN+rVV10", "program": "our DFT code", "energy_above_hull_meV_per_atom": 30, "magnetic_order": "antiferromagnetic"}, "notes_on_the_results": {"notes": ["Part of Ta 5d lies far down, among the s bands, which pull its lower mark down to −9.6 eV, and can pull its centre too, which comes out at −3.30 eV, so neither is given as a value.", "The remaining notes are on the crystal's structure and ground state.", "The crystal's relaxation moved far from the starting structure.", "A non-collinear magnetic order, of which none was calculated, is likely to be lower."]}, "run_times": {"this_property": ["Our DFT code, r²SCAN+rVV10 single point with density of states (36 atoms, 45 k-points, 270-point k-mesh for the density of states, spin-polarised): 9.5 min on 16 vCPUs (AMD EPYC)."]}}